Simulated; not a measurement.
{"film": "amorphous InGaZnO₄ (cooled at 270 K/ps)", "defect": "an oxygen vacancy", "series": "Oxygen vacancies in amorphous InGaZnO₄ (cooled at 270 K/ps), from site to site", "method": "Plane-wave PAW DFT in our DFT code, at the one k-point (¼, ¼, ¼) and at the film's own fixed lattice. r²SCAN found the structures, with the middle of a smooth cutoff at 330 eV in the searches and then at 540 eV. HSE06, DD-PBE0 and HISS are single points at those structures, at 510 eV. DD-PBE0 has 1/ε∞ = 0.279 of exact exchange, by the film's calculated ε∞, and HISS is a double range-separated hybrid. An even number of electrons was relaxed without spin, and then tested for a lower magnetic state in r²SCAN, but in the hybrids only at saddles with a narrow gap. \"HSE06, relaxed\" is no single point, but has each structure converged again in HSE06. At each charge DFT relaxed starting structures about the site, and for a full shell that stayed there a learned potential proposed more. The lowest form at the site was taken, which needn't be the lowest in the cell. Where hops were searched, it then settled, step by step, into any lower minimum that it reaches with its electrons kept, either over less than 0.2 eV or, if that minimum is no hop away, by a way no higher than its lowest hop. Values are for the settled form unless they say otherwise. A vacancy lies at that O site of the perfect film which is left over when all O are matched to those by the least movement, so it can move while trapped electrons stay on some of the same metals. An ionised one often settles at another site, and its main level then includes that move. Annealing, which wasn't done, would let an ionised one find lower sites and the glass close up further about it, and so raise its levels. A formation energy has the Fermi level at the conduction edge, counts O from ½O₂ and H from ½H₂ at rest, and has Kumagai and Oba's correction for a charge's images. A level (q/q′) is the Fermi level at which those charges tie. Levels are counted from the same method's conduction edge in the perfect cell, with its atoms at rest, so a negative one is in the gap and a positive one in the band. That edge is at Γ, from a 2×2×2 mesh. Electrons that spread over more than a quarter of the atoms are the band's, and give no value. Atoms' shares and charges, lengths and harmonic wavenumbers are r²SCAN's. A free energy adds the ideal gas and three modes for each atom that comes or goes, and no other change in the film's vibrations or edges. To see whether the glass itself had relaxed, each full shell's form was undone, with any missing O put back in the best of up to 25 holes. A form one hop away wasn't, and may include such a gain. It's the end of one of the lowest few hops, and others may end lower. In, Ga and Zn count as bonded to O within 2.65, 2.35 and 2.5 Å, and to H within 2.45, 2.2 and 2.25. A bond to O is broken or made if it passes that by 0.15 Å on both sides. Coordinates are in Å from the O, the vacant site, the H or the middle of two H.", "film's_making": "The film is modelled by 8 cubic, periodic and stoichiometric cells of 168 atoms, with no surface and no hydrogen of their own. A learned potential cooled each from a melt, at 270 K/ps from 1,900 to 700 K, at no pressure. r²SCAN relaxed the cells to zero pressure, though a cube keeps a shear stress of about 1 GPa, and aged them: it put a vacancy (neutral, and +2) or a proton at each O, or a hydride beside each metal atom, relaxed, undid that and relaxed again, and kept any form that was over 0.04 eV lower with no O–O or metal–metal bond. A wider search can still find lower ones. A sputtered or ALD film isn't made so, and its structure may differ.", "known_errors": "At 34 sites r²SCAN's search was repeated with twice the effort and another seed. Of their 60 forms, 49 kept their energy within 0.05 eV. Seven came out lower, by up to 0.4 eV (about 30% of r²SCAN's gap), and four higher, by up to 0.75. Forms in five compositions were relaxed again in cells eight times as large, in r²SCAN at the lower cutoff and with no new search. Some bare vacancies then gave their electrons to the band, and fell by 0.4 to 1.5 eV (30% of r²SCAN's gap or more), so the small cell can hold forms that a film wouldn't. They were all three neutral ones whose filled level lay within 0.3 eV of the conduction edge, three of 13 from there to 0.7, and seven of nine at +1 within 0.6, but none of 13 deeper forms. With electrons kept at the defect, 39 levels moved by 0.05 eV (root mean square; 4% of that gap), and 81 formation energies by 0.06, but 20 others, in which more than five atoms move over 0.5 Å, by 0.18 (15%). At the same structures, 16 r²SCAN levels differed in VASP by 0.04 eV, and 40 formation energies by 0.07 (root mean squares; 3 and 5% of the gap). From each method's conduction edge, 29 levels lay on average 0.57 eV higher in r²SCAN than in the RPA with G₀W₀'s edge, and 0.40 higher in HSE06 (19 and 14% of G₀W₀'s gap). DD-PBE0's and HISS's differed from the RPA's by 2 and 5% of it (root mean squares), though their gaps are 17% wider. Where the ionised vacancy barely stays at its site, how far it settles depends on the search. ", "lab_check": "We found no measured thermodynamic level or formation energy of this defect in an amorphous film, so those and their trends with composition are unchecked. In crystalline ZnO, each method makes the vacancy deep, with no stable +1 charge, as is observed. Its filled level's depth there was 32% (1.0 eV) less than its absorption peak's energy in HSE06, which misses our bar of 0.8 eV, and 9 to 11% less in DD-PBE0 and HISS. With no bar set, 53 neutral vacancies' filled levels in amorphous InGaZnO₄ were compared with the mean optical depths of states in two sorts of transistor, which were put down to vacancies only by comparison with DFT. On average HSE06's were 17 and 31% too shallow, DD-PBE0's 36 and 13% too deep, and HISS's within 15%. HSE06's gap of amorphous InGaZnO₄ is 21% under measured ones, and DD-PBE0's and HISS's are 8 to 9% over.", "cell": {"atoms": "In24 Ga24 Zn24 O96", "side_Å": 13.06, "film's_density_g/cm³": 5.75}, "site": "cell 1, site 146 (InGaZn2), an O that was chosen at random, apart from its cell's others", "that_O_in_the_perfect_film": {"its_metals_(and_how_many_O_each_has)": "Ga at 1.90 Å (5 O), Zn at 1.98 Å (4 O), Zn at 2.05 Å (4 O), In at 2.19 Å (5 O)", "Bader_charge_e": -1.28, "electron's_potential_energy_over_the_mean_at_O_eV": -0.05, "atoms_within_3.5_Å_xyz": "O 0.00 0.00 0.00; Ga 1.69 -0.56 -0.66; Zn -1.21 -1.56 0.06; Zn -0.19 2.05 -0.03; In -0.02 -0.08 2.19; O 2.49 0.23 0.93; O -0.40 -2.12 1.80; O 0.84 -1.59 -2.19; O -0.14 2.06 2.09; O -1.95 2.27 -0.75; O -2.87 -0.88 0.95; O 1.58 2.84 -0.35; O 2.27 -2.36 -0.19; O 2.76 0.30 -1.99"}, "cell's_gap_eV": {"r²SCAN": 1.52, "HSE06": 2.63, "DD-PBE0": 3.61, "HISS": 3.57, "HSE06, relaxed": 2.67}, "calculated_static_permittivity_in_the_correction": 12.3, "charges": [{"charge": "+2", "starting_structures": "28, of which 2 went to another place or bonding", "has_settled_at_another_O_site": {"its_metals_(and_how_many_O_each_has)": "Zn at 1.91 Å (5 O), Zn at 2.00 Å (4 O), In at 2.12 Å (5 O), In at 2.25 Å (5 O)", "Bader_charge_e": -1.28, "electron's_potential_energy_over_the_mean_at_O_eV": -0.23}, "from_the_chosen_site_Å": 2.81, "film's_change": {"furthest_move": "O by 1.80 Å", "move_over_0.5_Å": "7 O, 5 Zn, 1 Ga and 2 In", "bonds_broken": "3 In–O, 1 Ga–O and 5 Zn–O", "bonds_made": "3 In–O, 2 Ga–O and 7 Zn–O"}, "atoms_within_3.5_Å_xyz": "Zn 1.43 -0.64 -0.06; O -0.32 -1.41 -0.88; O 0.76 1.08 -1.16; Zn -0.86 0.23 -1.72; O 0.63 -1.64 1.65; In 0.41 2.48 0.29; In -1.30 -2.07 0.88; O -2.37 1.10 -0.85; O -1.33 2.17 1.56; Ga -2.72 0.99 0.95; O -2.47 -0.60 1.82; O 3.15 0.08 0.70; O 2.26 -2.58 -0.33; O 1.89 2.28 1.77", "formation_energy_eV": {"r²SCAN": 2.75, "HSE06": 3.05, "DD-PBE0": 3.92, "HISS": 4.06, "HSE06, relaxed": 3.1}, "of_which_the_images'_correction_in_r²SCAN_eV": 0.34, "a_lower_form_one_hop_away": {"hop": "the vacancy moves", "barrier_in_r²SCAN_eV": 0.3, "formation_energy_eV": {"r²SCAN": 2.56, "HSE06": 2.82, "DD-PBE0": 3.68, "HISS": 3.76, "HSE06, relaxed": 2.88}}, "formation_energy_at_the_chosen_site,_before_it_settles_eV": {"r²SCAN": 2.87, "HSE06": 3.25, "DD-PBE0": 4.13, "HISS": 4.33}}, {"charge": "+1", "starting_structures": "3, of which 3 gave electrons to the conduction band", "no_form": "r²SCAN found none here, and the hybrids weren't tried."}, {"charge": "0", "starting_structures": "35, of which 10 gave electrons to the conduction band", "trapped_electrons": {"of_the_highest_filled_level": "Zn with 3 O has 15% (and gains 0.38 e), Ga with 4 O has 10% (and gains 0.34 e), In with 5 O has 10% (and gains 0.37 e)", "closest_of_those_metals": "Zn–In at 2.63 Å, against 2.85 in the perfect film"}, "film's_change": {"furthest_move": "Zn by 0.41 Å"}, "atoms_within_3.5_Å_xyz": "Zn -1.11 -1.45 0.08; Ga 1.64 -0.59 -0.67; In 0.00 -0.04 2.00; Zn -0.23 2.45 0.04; O 2.29 0.29 0.93; O 0.80 -1.57 -2.17; O -0.42 -2.18 1.84; O -0.16 2.14 2.04; O -1.95 2.22 -0.69; O -2.84 -0.84 0.93; O 2.34 -2.34 -0.25; O 1.59 2.95 -0.33; O 2.72 0.30 -1.99; O -2.04 -2.48 -1.26", "trapped_electrons'_Kohn–Sham_level_eV": {"r²SCAN": -0.3, "HSE06": -0.75, "DD-PBE0": -1.57, "HISS": -1.11, "HSE06, relaxed": -0.9}, "formation_energy_eV": {"r²SCAN": 4.33, "HSE06": 4.21, "DD-PBE0": 4.31, "HISS": 4.76, "HSE06, relaxed": 4.2}}], "level_(+2/0)_from_the_conduction_edge_eV": {"r²SCAN": 0.79, "HSE06": 0.58, "DD-PBE0": 0.19, "HISS": 0.35, "HSE06, relaxed": 0.55}, "that_level_with_the_lower_forms_one_hop_away_eV": {"r²SCAN": 0.89, "HSE06": 0.69, "DD-PBE0": 0.31, "HISS": 0.5, "HSE06, relaxed": 0.66}, "stable_charge_at_the_conduction_edge,_before_any_hop": {"r²SCAN": "+2", "HSE06": "+2", "DD-PBE0": "+2", "HISS": "+2", "HSE06, relaxed": "+2"}, "those_methods_agree_on_it": true, "levels_with_every_charge_at_the_chosen_site_eV": {"(+2/0)": {"r²SCAN": 0.73, "HSE06": 0.48, "DD-PBE0": 0.09, "HISS": 0.22}}, "notes": ["At charge +2, the film doesn't go back once the defect is undone, but in r²SCAN stays 0.27 eV over where it began.", "At charge 0, r²SCAN's search found a way under 0.2 eV high on which it gives electrons to the conduction band."], "note_on_the_runs": "A run of rough relaxations has up to four, with the time of all and the steps of the longest.", "run_times": ["rough r²SCAN relaxations of a search, in our DFT code, 34 runs (167 to 168 atoms): 43 to 586 s each on 8 vCPUs (AMD EPYC, Intel Xeon).", "relaxations with a learned potential, and not DFT, 2 runs (167 atoms): 6 s each on one shared H100.", "r²SCAN relaxation and single point, in our DFT code, 4 runs (167 to 168 atoms): 188 to 218 s each on 8 vCPUs (AMD EPYC).", "single points in HSE06, DD-PBE0, HISS, with the search for lower states, in our DFT code, 2 runs (167 atoms): 43 to 44 s each on one H100.", "HSE06 relaxation and single point, in our DFT code, 4 runs (167 to 168 atoms): 22 to 31 s each on one H200.", "rough r²SCAN relaxations of a search, in our DFT code (167 atoms): 289 s on 4 vCPUs (AMD EPYC).", "single points in HSE06, DD-PBE0, HISS, with the search for lower states, in our DFT code, 2 runs (167 to 168 atoms): 38 to 44 s each on one H200.", "the molecule O₂ in each method, in our DFT code (2 atoms): 69 s on one H200.", "r²SCAN force constants by finite differences, in our DFT code (168 atoms): 245 s on 8 vCPUs (AMD EPYC).", "r²SCAN relaxation and single point, in our DFT code (168 atoms): 14 s on one H100.", "single points in r²SCAN, HSE06, DD-PBE0, HISS, with the search for lower states, in our DFT code (168 atoms): 129 s on one H100.", "single points in HSE06, with the search for lower states, in our DFT code (168 atoms): 36 s on one H200."]}